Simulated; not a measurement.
{"formula": "Y3Pt7Ge2", "space_group": "Cmmm", "property": "electric field gradients and quadrupole couplings", "method": {"name": "r²SCAN", "program": "dft", "known_error": "These runs use's own PAW data, which differ from the ground state's."}, "notes": ["The gradients are for atoms at rest. Vzz is the tensor's principal value of largest size. A coupling is the size of eQVzz/h, for the isotope's tabulated quadrupole moment Q (Stone, IAEA, INDC(NDS)-0833, 2021). A site's number counts its element's sites in the structure's order.", "Spin–orbit coupling is left out, which can move the gradients at and beside Pt. In our tests it moved some heavy elements' by next to nothing, and Bi's in Bi₂Se₃ by over half."], "caution": "Some of these results are doubtful; see the notes after them.", "values": {"sites": {"Y1": {"Vzz_1e21_V_per_m2": 0.56, "asymmetry": 0.2}, "Y2": {"Vzz_1e21_V_per_m2": -3.98, "asymmetry": 0.13}, "Pt1": {"Vzz_1e21_V_per_m2": -17.9, "asymmetry": 0.17, "Vzz_axis": "along b"}, "Pt2": {"Vzz_1e21_V_per_m2": 4.92, "asymmetry": 0.77, "Vzz_axis": "along b"}, "Pt3": {"Vzz_1e21_V_per_m2": 5.64, "asymmetry": 0.5, "Vzz_axis": "along b"}, "Pt4": {"Vzz_1e21_V_per_m2": 34.1, "asymmetry": 0.46, "Vzz_axis": "along c"}, "Ge": {"Vzz_1e21_V_per_m2": -5.24, "asymmetry": 0.01, "isotope": "73Ge", "quadrupole_coupling_size_MHz": 24.8, "highest_NQR_line_MHz": 4.14}}}, "structure": {"cell": {"a": 4.132, "b": 27.032, "c": 3.985}, "sites": [["Y", "2a", 0, 0, 0], ["Y", "4i", 0, 0.1825, 0], ["Pt", "2c", 0.5, 0, 0.5], ["Pt", "4i", 0, 0.4215, 0], ["Pt", "4j", 0, 0.0802, 0.5], ["Pt", "4j", 0, 0.2804, 0.5], ["Ge", "4j", 0, 0.3691, 0.5]], "relaxed_in": "r²SCAN", "starting_structure": "a guess, made by putting other elements into another crystal's structure, and relaxing or resizing it with learned potentials"}, "ground_state": {"method": "r²SCAN", "program": "dft", "energy_above_hull_meV_per_atom": 0, "magnetic_order": "none"}, "notes_on_the_results": {"notes": ["At Pt2, a coarser mesh of k-points changes the gradient by 6%.", "By Löwdin's projections in the DFT code, Pt1's d orbitals hold 9.05 electrons, and dxy + dx²−y² − (dxz + dyz)/2 − dz² is 0.00, with z along the axis of Vzz; Pt3's d orbitals hold 8.99 electrons, and dxy + dx²−y² − (dxz + dyz)/2 − dz² is −0.02, with z along the axis of Vzz; Pt4's d orbitals hold 9.03 electrons, and dxy + dx²−y² − (dxz + dyz)/2 − dz² is −0.09, with z along the axis of Vzz. These counts move charge from anions to cations, so they compare only between sites with like neighbours, and to about 0.03 electron. A positive imbalance makes Vzz more positive, but uneven p orbitals, which aren't counted, often outweigh it.", "The gradient at Pt1, Pt2, Pt3 and Pt4 is what is left of large parts that cancel.", "At Y1, Y2 and Ge, a coarser mesh of k-points may change the gradient by up to a quarter, or by 0.04 × 10²¹ V/m² where it is small.", "We haven't compared a gradient at Pt1, Pt2, Pt3 and Pt4 with measurement, so the known error doesn't cover it."]}, "run_times": {"this_property": ["r²SCAN single point with electric field gradients (12 atoms, 832 k-points): 51 s on 4 vCPUs (Intel Xeon).", "r²SCAN single point with electric field gradients on a coarser k-mesh as a check (12 atoms, 384 k-points): 81 s on 4 vCPUs (Intel Xeon).", "r²SCAN single point (12 atoms, 384 k-points): 40 s on 4 vCPUs (AMD EPYC).", "Together these used 11 vCPU-minutes."]}}